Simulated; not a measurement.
{"formula": "Ba2MgBi2", "space_group": "Cmc2_1", "property": "surface energy and band edges", "of": {"face": "(0 1 0)", "termination": "Ba, with Bi at 0.68 Å beneath it as cut"}, "method": {"name": "r²SCAN+rVV10 on a slab, with HSE06 for the band edges that are marked so", "program": "dft", "known_error": "In our tests on ten faces, ionisation energies were on average 0.4 eV off in HSE06 and 0.8 in r²SCAN, and up to 1.1 and 1.7 too low (MgO), and seven faces' affinities 0.3 and 0.4 eV off on average, and up to 0.9 and 1.2; the surface energy is untested."}, "notes": ["The cut breaks 9.4 Ba–Bi (3.54 Å) bonds per nm², besides 4.7 Ba–Mg (4.07 Å) contacts, for the two new faces together.", "The slab is bare and stoichiometric. A learned potential (PET-OMat) chose its cut and starting positions, from which r²SCAN+rVV10 relaxed it, with its middle held. A reconstruction may have been missed.", "The remaining notes are on the crystal's structure and ground state.", "The ground state's two gaps alone don't show whether spin–orbit coupling has inverted the bands.", "Without spin–orbit coupling, the gap in r²SCAN+rVV10 of a compound of Pb, Bi or Po can be far wider than the real one, as it is in PbTe and Bi₂Te₃.", "With spin–orbit coupling a gap in r²SCAN+rVV10 is usually too narrow, unless the bands are inverted, so it needn't be nearer the real one than the gap without."], "caution": "Some of these results are doubtful; see the notes after them.", "values": {"surface_energy_J_per_m2": 0.62, "ionisation_energy_eV": 3.0, "electron_affinity_eV": 2.15, "ionisation_energy_hse06_eV": 3.07, "electron_affinity_hse06_eV": 2.12, "gap_at_face_eV": 0.85, "tensile_surface_stress_averaged_over_directions_N_per_m": 0.0, "outer_atoms_move_out_from_slab_middle_A": {"Ba": -0.29}}, "structure": {"cell": {"a": 4.996, "b": 18.659, "c": 8.538}, "sites": [["Ba", "4a", 0, 0.0325, 0], ["Ba", "4a", 0, 0.205, 0.3254], ["Mg", "4a", 0, 0.4076, 0.148], ["Bi", "4a", 0, 0.1686, 0.7278], ["Bi", "4a", 0, 0.4372, 0.7929]], "relaxed_in": "r²SCAN+rVV10", "starting_structure": "a calculated one from the Open Quantum Materials Database", "slab": {"atoms": 30, "thickness_A": 28.0, "surface_cell": {"a": 5.0, "b": 8.54, "gamma": 90.0}}}, "ground_state": {"method": "r²SCAN+rVV10", "program": "dft", "energy_above_hull_meV_per_atom": 0, "magnetic_order": "none"}, "notes_on_the_results": {"notes": ["The values leave out spin–orbit coupling, which takes the crystal's gap from 0.85 to 0.43 eV, and can move both band edges. If it inverts the bands, the real face may have states that cross the gap."]}, "run_times": {"this_property": ["The learned potential PET-OMat, first guess at the structure, which DFT may not use (10 atoms): 13 s on 4 vCPUs (AMD EPYC).", "The learned potential PET-OMat, screening and relaxations of candidate slabs, 5 runs (at most 128 atoms): from 30 s (1 face) to 3.9 min (13 faces) on 16 vCPUs (AMD EPYC), summing to 7.2 min.", "r²SCAN+rVV10 relaxation in a fixed cell, 6 runs (cell with vacuum): from 23 s (20 atoms, 15 k-points, 4 steps) to 2.8 min (60 atoms, 6 k-points, 6 steps) on 16 vCPUs (AMD EPYC), summing to 8.1 min.", "r²SCAN+rVV10 single point, 23 runs: from 15 s (20 atoms, 36 k-points) to 4.8 min (60 atoms, 30 k-points, cell with vacuum) on 16 vCPUs (AMD EPYC), summing to 28 min.", "r²SCAN+rVV10 single point, 4 runs: from 20 s (20 atoms, 8 k-points, cell with vacuum) to 34 s (10 atoms, 96 k-points) on 4 vCPUs (AMD EPYC), summing to 1.8 min.", "r²SCAN+rVV10 single point with band energies, 3 runs (cell with vacuum): from 59 s (30 atoms, 24 k-points, bands at 22 k-points) to 3.5 min (80 atoms, 8 k-points, bands at 10 k-points) on 16 vCPUs (AMD EPYC), summing to 8.0 min.", "r²SCAN+rVV10 single point with band energies (10 atoms, 48 k-points, bands at 1 k-point): 14 s on 4 vCPUs (AMD EPYC).", "HSE06 single point with band energies (10 atoms, 48 k-points, bands at 2 k-points): 40 s on 32 vCPUs (AMD EPYC).", "HSE06 single point, 3 runs (cell with vacuum): from 52 s (20 atoms, 8 k-points) to 3.4 min (40 atoms, 4 k-points) on 16 vCPUs (AMD EPYC), summing to 5.9 min.", "Together these used 16 vCPU-hours.", "These runs were for 6 cuts of its faces together."]}}